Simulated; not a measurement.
{"formula": "Ba6Ni5O15", "space_group": "R32", "property": "a calculation that gave no result", "of": {"calculation": "a core-hole calculation", "settings": {"element": "Ni", "functional": "r2scan+u"}}, "method": {"name": "a core-hole calculation in r²SCAN+U, for the crystal as relaxed in r²SCAN+U (U = 2.4 eV on Ni)", "program": "dft"}, "notes": ["The remaining notes are on the crystal's structure and ground state.", "In our tests on oxides of divalent Mn or Ni, the gap in r²SCAN with a U was mostly too narrow, by up to 1.8 eV.", "r²SCAN+U can choose the wrong magnetic order, or give one to a crystal that really has none."], "caution": "The crystal's structure or ground state is in some doubt; see the notes after the results.", "structure": {"cell": {"a": 9.937, "c": 12.726}, "sites": [["Ba", "9d", 0.6487, 0, 0], ["Ba", "9e", 0.3355, 0, 0.5], ["Ni", "3a", 0, 0, 0], ["Ni", "6c", 0, 0, 0.2099], ["Ni", "6c", 0, 0, 0.4049], ["O", "9e", 0.8564, 0, 0.5], ["O", "18f", 0.0076, 0.1499, 0.6865], ["O", "18f", 0.0141, 0.8596, 0.1239]], "relaxed_in": "r²SCAN+U (U = 2.4 eV on Ni)", "starting_structure": "a calculated one from the Materials Project"}, "ground_state": {"method": "r²SCAN+U", "program": "dft", "energy_above_hull_meV_per_atom": 0, "magnetic_order": "ferromagnetic", "kind_of_order_is_decided_in_this_method": false}, "notes_on_the_results": {"notes": ["The DFT code gave no binding energy, since with the hole the supercell's moments or occupations changed by more than it allows for a hole.", "The remaining notes are on the crystal's structure and ground state.", "The magnetic order is undecided, since the lowest states are too close to rank with confidence. The spins lie 7.1 Å or more apart and hardly couple, so they would be paramagnetic at all but the lowest temperatures."]}, "run_times": {"this_calculation": ["r²SCAN+U single point (26 atoms, 32 k-points, spin-polarised): 32 s on 4 vCPUs (AMD EPYC).", "PBEsol+U DFPT permittivity and Born charges with their ground state (26 atoms, 54 k-points, 96-point k-mesh for the field's response in a reduced basis, spin-polarised): 9.7 min on 16 vCPUs (AMD EPYC).", "pydefect, image-charge correction: 1 s on 4 vCPUs (Intel Xeon).", "r²SCAN+U ΔSCF core-level binding energy from a ground state and a core-hole run, 2 runs (52 atoms, 16 k-points, spin-polarised): 88 s to 2.4 min each on 16 vCPUs (AMD EPYC).", "r²SCAN+U ΔSCF core-level binding energy from a ground state and a core-hole run, with its final state rejected (52 atoms, 16 k-points, spin-polarised): 2.0 min on 16 vCPUs (AMD EPYC).", "Together these used 4.2 vCPU-hours."]}}